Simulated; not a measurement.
{"series": "on β-Si₃N₄(0001) with 6.0 NH₂ and 6.0 NH per nm²: ZrL₄ binds at N–H and loses L as HL", "what_changes": "the ligand L", "about": "These values are gathered from the members' own records, and the series may have further members that aren't given here. A pair of members is compared in the methods that have both. The methods disagree on it if two put it in opposite orders, each by more than any stated margin, and it's otherwise too close to tell if one is within that margin. Signs are counted likewise. A percentage is null where the mean size is within the margin. Agreement between methods doesn't show that they're right.", "quantities": [{"quantity": "the barrier from the lowest earlier minimum on the surface to the saddle, in eV", "methods_and_checks": [{"for": ["Cl"], "about": "Plane-wave PAW DFT on slabs in the DFT code, with no zero-point terms. A learned potential proposed the structures, r²SCAN+rVV10 converged them, and any other method is a single point on those. This sort of step missed our check against measurements. Against 4 measured apparent activation energies, of silanes with silica's OH and of water with Al–CH₃, with zero-point terms added, r²SCAN+rVV10 was off by 0.27 eV on average (31% of their mean size), and too low in 2. On the same structures the error was 0.26 eV (30%) in HSE06-D3(BJ), 0.28 eV (33%) in rev-vdW-DF2, 0.48 eV (56%) in RPBE. Of 5 differences over 0.3 eV between those cases, r²SCAN+rVV10 had the right sign in 3, and was off by 0.45 eV (55%) on average. One reference was measured in supercritical CO₂, and one is our slope through two measured rates. No barrier of a metal precursor, or on a nitride, was checked. As a rough test of energies, one molecule's ligand exchanges in r²SCAN+rVV10 released this share of a whole cycle's measured heat, which includes the film's condensation: 72% for Al₂O₃. RPBE has no dispersion term, so can put a state that dispersion binds, as it does a large adsorbed molecule, far too high. The methods' agreement is therefore also counted without it. A value “on a cluster” is a hybrid's on the slab, corrected to the named method on a cluster that is cut from it, and so isn't independent of that hybrid's."}, {"for": ["NEtMe", "NMe₂"], "about": "Plane-wave PAW DFT on slabs in the DFT code, with no zero-point terms. A learned potential proposed the structures, r²SCAN+rVV10 converged them, and any other method is a single point on those. This sort of step missed our check against measurements. Against 4 measured apparent activation energies, of silanes with silica's OH and of water with Al–CH₃, with zero-point terms added, r²SCAN+rVV10 was off by 0.27 eV on average (31% of their mean size), and too low in 2. On the same structures the error was 0.26 eV (30%) in HSE06-D3(BJ), 0.28 eV (33%) in rev-vdW-DF2, 0.48 eV (56%) in RPBE. Of 5 differences over 0.3 eV between those cases, r²SCAN+rVV10 had the right sign in 3, and was off by 0.45 eV (55%) on average. One reference was measured in supercritical CO₂, and one is our slope through two measured rates. No barrier of a metal precursor, or on a nitride, was checked. As a rough test of energies, one molecule's ligand exchanges in r²SCAN+rVV10 released this share of a whole cycle's measured heat, which includes the film's condensation: 72% for Al₂O₃. RPBE has no dispersion term, so can put a state that dispersion binds, as it does a large adsorbed molecule, far too high. The methods' agreement is therefore also counted without it."}], "members": [{"member": "Cl", "note": "Its own record lists a doubt. Its largest rise ends at a product far above its lowest.", "r²SCAN+rVV10": 1.09, "CCSD(T) on a cluster": 0.95, "HSE06-D3(BJ)": 1.16, "rev-vdW-DF2": 1.12, "RPBE": 1.35, "ωB97M-V": 0.94}, {"member": "NEtMe", "note": "Its own record lists a doubt.", "r²SCAN+rVV10": 0.76, "HSE06-D3(BJ)": 0.77, "rev-vdW-DF2": 0.76, "RPBE": 1.06, "ωB97M-V": 0.86}, {"member": "NMe₂", "r²SCAN+rVV10": 0.69, "HSE06-D3(BJ)": 0.7, "rev-vdW-DF2": 0.74, "RPBE": 1.28, "ωB97M-V": 0.81}], "agreement": {"margin": 0.03, "all methods but CCSD(T) on a cluster and RPBE": {"on_each_member's_sign": {"agree": 3, "disagree": 0}, "on_each_pair's_order": {"agree": 2, "disagree": 0, "too_close_to_tell": 1}}, "all methods": {"on_each_member's_sign": {"agree": 3, "disagree": 0}, "on_each_pair's_order": {"agree": 2, "disagree": 1}}, "HSE06-D3(BJ) against r²SCAN+rVV10": {"on_each_member's_sign": {"agree": 3, "disagree": 0}, "on_each_pair's_order": {"agree": 3, "disagree": 0}, "mean_difference": 0.03, "mean_absolute_difference_as_percent_of_the_mean_size": 3.5, "mean_absolute_difference_in_changes_between_members_as_percent_of_their_mean_size": 15.0}, "rev-vdW-DF2 against r²SCAN+rVV10": {"on_each_member's_sign": {"agree": 3, "disagree": 0}, "on_each_pair's_order": {"agree": 2, "disagree": 0, "too_close_to_tell": 1}, "mean_difference": 0.0267, "mean_absolute_difference_as_percent_of_the_mean_size": 3.1, "mean_absolute_difference_in_changes_between_members_as_percent_of_their_mean_size": 12.5}, "ωB97M-V against r²SCAN+rVV10": {"on_each_member's_sign": {"agree": 3, "disagree": 0}, "on_each_pair's_order": {"agree": 3, "disagree": 0}, "mean_difference": 0.0233, "mean_absolute_difference_as_percent_of_the_mean_size": 14.6, "mean_absolute_difference_in_changes_between_members_as_percent_of_their_mean_size": 67.5}, "RPBE against r²SCAN+rVV10": {"on_each_member's_sign": {"agree": 3, "disagree": 0}, "on_each_pair's_order": {"agree": 2, "disagree": 1}, "mean_difference": 0.383, "mean_absolute_difference_as_percent_of_the_mean_size": 45.3, "mean_absolute_difference_in_changes_between_members_as_percent_of_their_mean_size": 82.5}}}, {"quantity": "the largest rise on the whole way from the reactants to the products, any desorption included, in eV", "methods_and_checks": [{"for": ["Cl"], "about": "Plane-wave PAW DFT on slabs in the DFT code, with no zero-point terms. A learned potential proposed the structures, r²SCAN+rVV10 converged them, and any other method is a single point on those. This sort of step missed our check against measurements. Against 4 measured apparent activation energies, of silanes with silica's OH and of water with Al–CH₃, with zero-point terms added, r²SCAN+rVV10 was off by 0.27 eV on average (31% of their mean size), and too low in 2. On the same structures the error was 0.26 eV (30%) in HSE06-D3(BJ), 0.28 eV (33%) in rev-vdW-DF2, 0.48 eV (56%) in RPBE. Of 5 differences over 0.3 eV between those cases, r²SCAN+rVV10 had the right sign in 3, and was off by 0.45 eV (55%) on average. One reference was measured in supercritical CO₂, and one is our slope through two measured rates. No barrier of a metal precursor, or on a nitride, was checked. As a rough test of energies, one molecule's ligand exchanges in r²SCAN+rVV10 released this share of a whole cycle's measured heat, which includes the film's condensation: 72% for Al₂O₃. RPBE has no dispersion term, so can put a state that dispersion binds, as it does a large adsorbed molecule, far too high. The methods' agreement is therefore also counted without it. A value “on a cluster” is a hybrid's on the slab, corrected to the named method on a cluster that is cut from it, and so isn't independent of that hybrid's."}, {"for": ["NEtMe", "NMe₂"], "about": "Plane-wave PAW DFT on slabs in the DFT code, with no zero-point terms. A learned potential proposed the structures, r²SCAN+rVV10 converged them, and any other method is a single point on those. This sort of step missed our check against measurements. Against 4 measured apparent activation energies, of silanes with silica's OH and of water with Al–CH₃, with zero-point terms added, r²SCAN+rVV10 was off by 0.27 eV on average (31% of their mean size), and too low in 2. On the same structures the error was 0.26 eV (30%) in HSE06-D3(BJ), 0.28 eV (33%) in rev-vdW-DF2, 0.48 eV (56%) in RPBE. Of 5 differences over 0.3 eV between those cases, r²SCAN+rVV10 had the right sign in 3, and was off by 0.45 eV (55%) on average. One reference was measured in supercritical CO₂, and one is our slope through two measured rates. No barrier of a metal precursor, or on a nitride, was checked. As a rough test of energies, one molecule's ligand exchanges in r²SCAN+rVV10 released this share of a whole cycle's measured heat, which includes the film's condensation: 72% for Al₂O₃. RPBE has no dispersion term, so can put a state that dispersion binds, as it does a large adsorbed molecule, far too high. The methods' agreement is therefore also counted without it."}], "members": [{"member": "Cl", "note": "Its own record lists a doubt. Its largest rise ends at a product far above its lowest.", "r²SCAN+rVV10": 1.32, "CCSD(T) on a cluster": 1.11, "HSE06-D3(BJ)": 1.39, "rev-vdW-DF2": 1.29, "RPBE": 1.35, "ωB97M-V": 1.16}, {"member": "NEtMe", "note": "Its own record lists a doubt.", "r²SCAN+rVV10": 0.76, "HSE06-D3(BJ)": 0.77, "rev-vdW-DF2": 0.76, "RPBE": 2.34, "ωB97M-V": 0.86}, {"member": "NMe₂", "r²SCAN+rVV10": 0.69, "HSE06-D3(BJ)": 0.7, "rev-vdW-DF2": 0.74, "RPBE": 1.84, "ωB97M-V": 0.81}], "agreement": {"margin": 0.03, "all methods but CCSD(T) on a cluster and RPBE": {"on_each_member's_sign": {"agree": 3, "disagree": 0}, "on_each_pair's_order": {"agree": 2, "disagree": 0, "too_close_to_tell": 1}}, "all methods": {"on_each_member's_sign": {"agree": 3, "disagree": 0}, "on_each_pair's_order": {"agree": 0, "disagree": 2, "too_close_to_tell": 1}}, "HSE06-D3(BJ) against r²SCAN+rVV10": {"on_each_member's_sign": {"agree": 3, "disagree": 0}, "on_each_pair's_order": {"agree": 3, "disagree": 0}, "mean_difference": 0.03, "mean_absolute_difference_as_percent_of_the_mean_size": 3.2, "mean_absolute_difference_in_changes_between_members_as_percent_of_their_mean_size": 9.5}, "rev-vdW-DF2 against r²SCAN+rVV10": {"on_each_member's_sign": {"agree": 3, "disagree": 0}, "on_each_pair's_order": {"agree": 2, "disagree": 0, "too_close_to_tell": 1}, "mean_difference": 0.00667, "mean_absolute_difference_as_percent_of_the_mean_size": 2.9, "mean_absolute_difference_in_changes_between_members_as_percent_of_their_mean_size": 12.7}, "ωB97M-V against r²SCAN+rVV10": {"on_each_member's_sign": {"agree": 3, "disagree": 0}, "on_each_pair's_order": {"agree": 3, "disagree": 0}, "mean_difference": 0.02, "mean_absolute_difference_as_percent_of_the_mean_size": 13.7, "mean_absolute_difference_in_changes_between_members_as_percent_of_their_mean_size": 44.4}, "RPBE against r²SCAN+rVV10": {"on_each_member's_sign": {"agree": 3, "disagree": 0}, "on_each_pair's_order": {"agree": 1, "disagree": 2}, "mean_difference": 0.92, "mean_absolute_difference_as_percent_of_the_mean_size": 99.6, "mean_absolute_difference_in_changes_between_members_as_percent_of_their_mean_size": 246.0}}}, {"quantity": "the saddle's energy from the gas, in eV", "methods_and_checks": [{"for": ["Cl"], "about": "Plane-wave PAW DFT on slabs in the DFT code, with no zero-point terms. A learned potential proposed the structures, r²SCAN+rVV10 converged them, and any other method is a single point on those. This sort of step missed our check against measurements. Against 4 measured apparent activation energies, of silanes with silica's OH and of water with Al–CH₃, with zero-point terms added, r²SCAN+rVV10 was off by 0.27 eV on average (31% of their mean size), and too low in 2. On the same structures the error was 0.26 eV (30%) in HSE06-D3(BJ), 0.28 eV (33%) in rev-vdW-DF2, 0.48 eV (56%) in RPBE. Of 5 differences over 0.3 eV between those cases, r²SCAN+rVV10 had the right sign in 3, and was off by 0.45 eV (55%) on average. One reference was measured in supercritical CO₂, and one is our slope through two measured rates. No barrier of a metal precursor, or on a nitride, was checked. As a rough test of energies, one molecule's ligand exchanges in r²SCAN+rVV10 released this share of a whole cycle's measured heat, which includes the film's condensation: 72% for Al₂O₃. RPBE has no dispersion term, so can put a state that dispersion binds, as it does a large adsorbed molecule, far too high. The methods' agreement is therefore also counted without it. A value “on a cluster” is a hybrid's on the slab, corrected to the named method on a cluster that is cut from it, and so isn't independent of that hybrid's."}, {"for": ["NEtMe", "NMe₂"], "about": "Plane-wave PAW DFT on slabs in the DFT code, with no zero-point terms. A learned potential proposed the structures, r²SCAN+rVV10 converged them, and any other method is a single point on those. This sort of step missed our check against measurements. Against 4 measured apparent activation energies, of silanes with silica's OH and of water with Al–CH₃, with zero-point terms added, r²SCAN+rVV10 was off by 0.27 eV on average (31% of their mean size), and too low in 2. On the same structures the error was 0.26 eV (30%) in HSE06-D3(BJ), 0.28 eV (33%) in rev-vdW-DF2, 0.48 eV (56%) in RPBE. Of 5 differences over 0.3 eV between those cases, r²SCAN+rVV10 had the right sign in 3, and was off by 0.45 eV (55%) on average. One reference was measured in supercritical CO₂, and one is our slope through two measured rates. No barrier of a metal precursor, or on a nitride, was checked. As a rough test of energies, one molecule's ligand exchanges in r²SCAN+rVV10 released this share of a whole cycle's measured heat, which includes the film's condensation: 72% for Al₂O₃. RPBE has no dispersion term, so can put a state that dispersion binds, as it does a large adsorbed molecule, far too high. The methods' agreement is therefore also counted without it."}], "members": [{"member": "Cl", "note": "Its own record lists a doubt. Its largest rise ends at a product far above its lowest.", "r²SCAN+rVV10": -0.45, "CCSD(T) on a cluster": -0.59, "HSE06-D3(BJ)": -0.65, "rev-vdW-DF2": -0.22, "RPBE": 1.11, "ωB97M-V": -0.63}, {"member": "NEtMe", "note": "Its own record lists a doubt.", "r²SCAN+rVV10": -0.16, "HSE06-D3(BJ)": -0.21, "rev-vdW-DF2": 0.08, "RPBE": 2.34, "ωB97M-V": -0.16}, {"member": "NMe₂", "r²SCAN+rVV10": -0.24, "HSE06-D3(BJ)": -0.27, "rev-vdW-DF2": -0.04, "RPBE": 1.84, "ωB97M-V": -0.17}], "agreement": {"margin": 0.03, "all methods but CCSD(T) on a cluster and RPBE": {"on_each_member's_sign": {"agree": 2, "disagree": 1}, "on_each_pair's_order": {"agree": 2, "disagree": 0, "too_close_to_tell": 1}}, "all methods": {"on_each_member's_sign": {"agree": 0, "disagree": 3}, "on_each_pair's_order": {"agree": 2, "disagree": 0, "too_close_to_tell": 1}}, "HSE06-D3(BJ) against r²SCAN+rVV10": {"on_each_member's_sign": {"agree": 3, "disagree": 0}, "on_each_pair's_order": {"agree": 3, "disagree": 0}, "mean_difference": -0.0933, "mean_absolute_difference_as_percent_of_the_mean_size": 32.9, "mean_absolute_difference_in_changes_between_members_as_percent_of_their_mean_size": 58.6}, "rev-vdW-DF2 against r²SCAN+rVV10": {"on_each_member's_sign": {"agree": 2, "disagree": 1}, "on_each_pair's_order": {"agree": 3, "disagree": 0}, "mean_difference": 0.223, "mean_absolute_difference_as_percent_of_the_mean_size": 78.8, "mean_absolute_difference_in_changes_between_members_as_percent_of_their_mean_size": 13.8}, "ωB97M-V against r²SCAN+rVV10": {"on_each_member's_sign": {"agree": 3, "disagree": 0}, "on_each_pair's_order": {"agree": 2, "disagree": 0, "too_close_to_tell": 1}, "mean_difference": -0.0367, "mean_absolute_difference_as_percent_of_the_mean_size": 29.4, "mean_absolute_difference_in_changes_between_members_as_percent_of_their_mean_size": 86.2}, "RPBE against r²SCAN+rVV10": {"on_each_member's_sign": {"agree": 0, "disagree": 3}, "on_each_pair's_order": {"agree": 3, "disagree": 0}, "mean_difference": 2.05, "mean_absolute_difference_as_percent_of_the_mean_size": 722.4, "mean_absolute_difference_in_changes_between_members_as_percent_of_their_mean_size": 324.1}}}, {"quantity": "the adsorption energy, in eV", "methods_and_checks": [{"for": ["Cl"], "about": "Plane-wave PAW DFT on slabs in the DFT code, with no zero-point terms. A learned potential proposed the structures, r²SCAN+rVV10 converged them, and any other method is a single point on those. This sort of step missed our check against measurements. Against 4 measured apparent activation energies, of silanes with silica's OH and of water with Al–CH₃, with zero-point terms added, r²SCAN+rVV10 was off by 0.27 eV on average (31% of their mean size), and too low in 2. On the same structures the error was 0.26 eV (30%) in HSE06-D3(BJ), 0.28 eV (33%) in rev-vdW-DF2, 0.48 eV (56%) in RPBE. Of 5 differences over 0.3 eV between those cases, r²SCAN+rVV10 had the right sign in 3, and was off by 0.45 eV (55%) on average. One reference was measured in supercritical CO₂, and one is our slope through two measured rates. No barrier of a metal precursor, or on a nitride, was checked. As a rough test of energies, one molecule's ligand exchanges in r²SCAN+rVV10 released this share of a whole cycle's measured heat, which includes the film's condensation: 72% for Al₂O₃. RPBE has no dispersion term, so can put a state that dispersion binds, as it does a large adsorbed molecule, far too high. The methods' agreement is therefore also counted without it. A value “on a cluster” is a hybrid's on the slab, corrected to the named method on a cluster that is cut from it, and so isn't independent of that hybrid's."}, {"for": ["NEtMe", "NMe₂"], "about": "Plane-wave PAW DFT on slabs in the DFT code, with no zero-point terms. A learned potential proposed the structures, r²SCAN+rVV10 converged them, and any other method is a single point on those. This sort of step missed our check against measurements. Against 4 measured apparent activation energies, of silanes with silica's OH and of water with Al–CH₃, with zero-point terms added, r²SCAN+rVV10 was off by 0.27 eV on average (31% of their mean size), and too low in 2. On the same structures the error was 0.26 eV (30%) in HSE06-D3(BJ), 0.28 eV (33%) in rev-vdW-DF2, 0.48 eV (56%) in RPBE. Of 5 differences over 0.3 eV between those cases, r²SCAN+rVV10 had the right sign in 3, and was off by 0.45 eV (55%) on average. One reference was measured in supercritical CO₂, and one is our slope through two measured rates. No barrier of a metal precursor, or on a nitride, was checked. As a rough test of energies, one molecule's ligand exchanges in r²SCAN+rVV10 released this share of a whole cycle's measured heat, which includes the film's condensation: 72% for Al₂O₃. RPBE has no dispersion term, so can put a state that dispersion binds, as it does a large adsorbed molecule, far too high. The methods' agreement is therefore also counted without it."}], "members": [{"member": "Cl", "note": "Its own record lists a doubt. In its adsorbed state a bond of the surface's own has already changed. Its largest rise ends at a product far above its lowest.", "r²SCAN+rVV10": -1.54, "CCSD(T) on a cluster": -1.54, "HSE06-D3(BJ)": -1.81, "rev-vdW-DF2": -1.35, "RPBE": -0.24, "ωB97M-V": -1.58}, {"member": "NEtMe", "note": "Its own record lists a doubt.", "r²SCAN+rVV10": -0.92, "HSE06-D3(BJ)": -0.98, "rev-vdW-DF2": -0.67, "RPBE": 1.28, "ωB97M-V": -1.01}, {"member": "NMe₂", "r²SCAN+rVV10": -0.94, "HSE06-D3(BJ)": -0.98, "rev-vdW-DF2": -0.78, "RPBE": 0.56, "ωB97M-V": -0.98}], "agreement": {"margin": 0.03, "all methods but CCSD(T) on a cluster and RPBE": {"on_each_member's_sign": {"agree": 3, "disagree": 0}, "on_each_pair's_order": {"agree": 2, "disagree": 0, "too_close_to_tell": 1}}, "all methods": {"on_each_member's_sign": {"agree": 1, "disagree": 2}, "on_each_pair's_order": {"agree": 2, "disagree": 0, "too_close_to_tell": 1}}, "HSE06-D3(BJ) against r²SCAN+rVV10": {"on_each_member's_sign": {"agree": 3, "disagree": 0}, "on_each_pair's_order": {"agree": 2, "disagree": 0, "too_close_to_tell": 1}, "mean_difference": -0.123, "mean_absolute_difference_as_percent_of_the_mean_size": 10.9, "mean_absolute_difference_in_changes_between_members_as_percent_of_their_mean_size": 37.1}, "rev-vdW-DF2 against r²SCAN+rVV10": {"on_each_member's_sign": {"agree": 3, "disagree": 0}, "on_each_pair's_order": {"agree": 2, "disagree": 0, "too_close_to_tell": 1}, "mean_difference": 0.2, "mean_absolute_difference_as_percent_of_the_mean_size": 17.6, "mean_absolute_difference_in_changes_between_members_as_percent_of_their_mean_size": 14.5}, "ωB97M-V against r²SCAN+rVV10": {"on_each_member's_sign": {"agree": 3, "disagree": 0}, "on_each_pair's_order": {"agree": 2, "disagree": 0, "too_close_to_tell": 1}, "mean_difference": -0.0567, "mean_absolute_difference_as_percent_of_the_mean_size": 5.0, "mean_absolute_difference_in_changes_between_members_as_percent_of_their_mean_size": 8.1}, "RPBE against r²SCAN+rVV10": {"on_each_member's_sign": {"agree": 1, "disagree": 2}, "on_each_pair's_order": {"agree": 2, "disagree": 0, "too_close_to_tell": 1}, "mean_difference": 1.67, "mean_absolute_difference_as_percent_of_the_mean_size": 147.1, "mean_absolute_difference_in_changes_between_members_as_percent_of_their_mean_size": 145.2}}}, {"quantity": "the reaction energy, in eV", "methods_and_checks": [{"for": ["Cl"], "about": "Plane-wave PAW DFT on slabs in the DFT code, with no zero-point terms. A learned potential proposed the structures, r²SCAN+rVV10 converged them, and any other method is a single point on those. This sort of step missed our check against measurements. Against 4 measured apparent activation energies, of silanes with silica's OH and of water with Al–CH₃, with zero-point terms added, r²SCAN+rVV10 was off by 0.27 eV on average (31% of their mean size), and too low in 2. On the same structures the error was 0.26 eV (30%) in HSE06-D3(BJ), 0.28 eV (33%) in rev-vdW-DF2, 0.48 eV (56%) in RPBE. Of 5 differences over 0.3 eV between those cases, r²SCAN+rVV10 had the right sign in 3, and was off by 0.45 eV (55%) on average. One reference was measured in supercritical CO₂, and one is our slope through two measured rates. No barrier of a metal precursor, or on a nitride, was checked. As a rough test of energies, one molecule's ligand exchanges in r²SCAN+rVV10 released this share of a whole cycle's measured heat, which includes the film's condensation: 72% for Al₂O₃. RPBE has no dispersion term, so can put a state that dispersion binds, as it does a large adsorbed molecule, far too high. The methods' agreement is therefore also counted without it. A value “on a cluster” is a hybrid's on the slab, corrected to the named method on a cluster that is cut from it, and so isn't independent of that hybrid's."}, {"for": ["NEtMe", "NMe₂"], "about": "Plane-wave PAW DFT on slabs in the DFT code, with no zero-point terms. A learned potential proposed the structures, r²SCAN+rVV10 converged them, and any other method is a single point on those. This sort of step missed our check against measurements. Against 4 measured apparent activation energies, of silanes with silica's OH and of water with Al–CH₃, with zero-point terms added, r²SCAN+rVV10 was off by 0.27 eV on average (31% of their mean size), and too low in 2. On the same structures the error was 0.26 eV (30%) in HSE06-D3(BJ), 0.28 eV (33%) in rev-vdW-DF2, 0.48 eV (56%) in RPBE. Of 5 differences over 0.3 eV between those cases, r²SCAN+rVV10 had the right sign in 3, and was off by 0.45 eV (55%) on average. One reference was measured in supercritical CO₂, and one is our slope through two measured rates. No barrier of a metal precursor, or on a nitride, was checked. As a rough test of energies, one molecule's ligand exchanges in r²SCAN+rVV10 released this share of a whole cycle's measured heat, which includes the film's condensation: 72% for Al₂O₃. RPBE has no dispersion term, so can put a state that dispersion binds, as it does a large adsorbed molecule, far too high. The methods' agreement is therefore also counted without it."}], "members": [{"member": "Cl", "note": "Its own record lists a doubt. Its largest rise ends at a product far above its lowest.", "r²SCAN+rVV10": -0.76, "HSE06-D3(BJ)": -1.06, "rev-vdW-DF2": -0.56, "RPBE": 0.57, "ωB97M-V": -0.97}, {"member": "NEtMe", "note": "Its own record lists a doubt. In RPBE another of its products lies lower.", "r²SCAN+rVV10": -0.74, "HSE06-D3(BJ)": -0.84, "rev-vdW-DF2": -0.55, "RPBE": 0.73, "ωB97M-V": -0.89}, {"member": "NMe₂", "r²SCAN+rVV10": -0.67, "HSE06-D3(BJ)": -0.76, "rev-vdW-DF2": -0.48, "RPBE": 0.69, "ωB97M-V": -0.8}], "agreement": {"margin": 0.03, "all methods but RPBE": {"on_each_member's_sign": {"agree": 3, "disagree": 0}, "on_each_pair's_order": {"agree": 2, "disagree": 0, "too_close_to_tell": 1}}, "all methods": {"on_each_member's_sign": {"agree": 0, "disagree": 3}, "on_each_pair's_order": {"agree": 1, "disagree": 1, "too_close_to_tell": 1}}, "HSE06-D3(BJ) against r²SCAN+rVV10": {"on_each_member's_sign": {"agree": 3, "disagree": 0}, "on_each_pair's_order": {"agree": 2, "disagree": 0, "too_close_to_tell": 1}, "mean_difference": -0.163, "mean_absolute_difference_as_percent_of_the_mean_size": 22.6, "mean_absolute_difference_in_changes_between_members_as_percent_of_their_mean_size": 233.3}, "rev-vdW-DF2 against r²SCAN+rVV10": {"on_each_member's_sign": {"agree": 3, "disagree": 0}, "on_each_pair's_order": {"agree": 2, "disagree": 0, "too_close_to_tell": 1}, "mean_difference": 0.193, "mean_absolute_difference_as_percent_of_the_mean_size": 26.7, "mean_absolute_difference_in_changes_between_members_as_percent_of_their_mean_size": 11.1}, "ωB97M-V against r²SCAN+rVV10": {"on_each_member's_sign": {"agree": 3, "disagree": 0}, "on_each_pair's_order": {"agree": 2, "disagree": 0, "too_close_to_tell": 1}, "mean_difference": -0.163, "mean_absolute_difference_as_percent_of_the_mean_size": 22.6, "mean_absolute_difference_in_changes_between_members_as_percent_of_their_mean_size": 88.9}, "RPBE against r²SCAN+rVV10": {"on_each_member's_sign": {"agree": 0, "disagree": 3}, "on_each_pair's_order": {"agree": 1, "disagree": 1, "too_close_to_tell": 1}, "mean_difference": 1.39, "mean_absolute_difference_as_percent_of_the_mean_size": 191.7, "mean_absolute_difference_in_changes_between_members_as_percent_of_their_mean_size": 155.6}}}]}